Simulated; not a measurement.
{"material": "amorphous SiO₂/largely crystalline HfO₂ with an oxide layer of 50% Hg and 50% Sc", "family": "dipole layers between amorphous silica and largely crystalline hafnia", "design": {"dopant": "Sc", "codopant": "Hg", "share": 50}, "added_cations_1e14_per_cm2": {"Hg": 3.63, "Sc": 3.63}, "method": "Learned potentials made this structure. NEP89 quenched the two films, and PET-MAD relaxed them, and then, with every mass set to 25 u, melted the middle of the stack at 5000 K, held it at 3200 K for 4.5 ps, cooled it to 1400 K in 9 ps and then to 100 K, and relaxed it. r²SCAN at 500 eV (PAW, Γ point, dipole correction) then relaxed it for up to 12 steps, towards 0.12 eV/Å. Atoms tagged 0 stayed where the potentials put them, and those tagged 2 moved as one body. The undoped stacks' and crystalline oxides' values were calculated beforehand in the DFT code, with the same PAW files. A threshold shift is the vacuum step of a blank, which is the same stack with a layer of HfO₂, less this stack's.", "check_against_measurements": "This method missed its check: for six elements, differences between mean shifts were 0.32 V off, where 0.25 was allowed and predicting no change gives 0.44. That supports a large change's direction, and not its size. The other quantities are unchecked. No measured shift was compared for Hg. Measured with Sc alone, in other stacks: −0.05 V for a whole film of its oxide, with fixed charge taken out (Adachi et al., ECS Transactions 11(4), 157, 2007).", "limits": "There is no silicon channel, gate metal or fixed charge, and the layer was put at the interface by hand. The potentials have no explicit long-range electrostatics. PET-MAD's energies favour large dipoles more than r²SCAN's do, so it probably exaggerates differences between layers. The slab's free faces can set its gap. The melt's height is fixed by an assumed volume for each oxide, which the added thickness mostly repeats.", "note": "This is one small glass. Its step scatters from glass to glass by 0.6 to 1.2 V, depending on the layer, so only the mean of many is a prediction. A state's shares are as the DFT code divides it among the atoms, and another division would give other shares.", "zero_of_the_shifts": "The blank only adds HfO₂ to HfO₂, which should shift nothing, yet its vacuum step lies 0.26 ± 0.05 V from that of the stack with no layer, for an unknown cause. So the zero of these shifts is unsure by about that much, and those from the blank were mostly more negative than the measured ones.", "left_out_of_the_mean_because": "the gap was under 0.2 eV", "r2SCAN": {"vacuum_step_hafnia_less_silica_eV": -1.058, "slab_gap_eV": 0.027, "highest_filled_state_shares": {"Si": 0.05, "O": 0.95, "Hf": 0.0, "Sc": 0.0, "Hg": 0.0}, "lowest_empty_state_shares": {"Si": 0.01, "O": 0.84, "Hf": 0.02, "Sc": 0.0, "Hg": 0.13}, "threshold_shift_V": -0.103, "largest_force_left_eV_per_angstrom": 0.096, "dopants": {"Hg": {"effective_coordination_number": 2.3, "oxygen_bond_angstrom": 2.197, "share_of_its_oxygens_on_Si": 0.62, "share_of_its_oxygens_on_Hf": 0.62}, "Sc": {"effective_coordination_number": 5.1, "oxygen_bond_angstrom": 2.089, "share_of_its_oxygens_on_Si": 0.12, "share_of_its_oxygens_on_Hf": 0.94}}, "Si_O_Si_bridges": 40, "oxygens_on_one_Si": 16, "O_O_bonds": 0}, "structure_from_the_learned_potentials": {"cell_angstrom": [10.5, 10.5, 29.0], "elements": "Si Si O O Si O Si O Si Si O O O O O O Si O O Si O O Si O O O O O Si O O O O Si O O Si Si O O Si O Si Si O O Si Si O O O O O O Si O O O O O O O Si O O Si O Si Si O O Si O O O O O O Hf O Hf O O O Hf O O O O O O O Hf O O Hf O O O Hf O Hf Hf Hf Hf O Hf O Hf Hf O Hf O O O O O Hf O O Hf Hf O O Hf Hf O O O O O O O O O Hf Hf O O O Hf O Hf Hf Sc O O O Hg O O O Sc Hg Hg Hg Sc O O O Sc O", "tags": "010100001110000111011110010011111110011000011100010101100011100111101110222111122111211111221222111121221221211221212112212121111211122211211112111111111111111111", "positions_angstrom": [[4.026, 0.804, 6.056], [8.173, 4.886, 15.036], [7.85, 9.579, 5.21], [6.483, 7.544, 9.905], [6.425, 9.243, 5.968], [7.815, 1.216, 8.424], [9.622, 6.257, 5.885], [5.628, 2.714, 8.704], [1.835, 7.147, 12.217], [2.394, 2.129, 10.942], [9.538, 4.512, 12.078], [0.784, 2.546, 5.365], [5.471, 4.987, 5.416], [0.204, 5.222, 5.185], [9.85, 6.064, 7.504], [4.283, 6.822, 8.866], [7.311, 2.665, 9.045], [1.684, 6.308, 8.865], [6.724, 6.075, 7.477], [5.897, 6.434, 8.885], [10.434, 4.702, 9.765], [3.854, 2.549, 11.489], [9.882, 5.626, 10.963], [9.876, 7.841, 5.538], [8.093, 5.905, 5.376], [10.281, 9.811, 11.412], [2.8, 4.302, 5.304], [1.184, 4.244, 7.378], [0.156, 3.432, 12.623], [7.22, 2.519, 10.719], [2.971, 6.428, 11.264], [2.366, 1.912, 9.314], [7.84, 3.682, 14.014], [4.72, 4.006, 8.984], [5.85, 5.004, 9.66], [3.598, 0.368, 7.59], [8.024, 10.09, 8.334], [3.061, 6.06, 9.672], [2.087, 8.7, 11.875], [4.524, 2.376, 5.9], [1.084, 0.961, 5.668], [5.212, 10.276, 5.584], [9.383, 9.387, 5.78], [7.943, 7.925, 10.492], [9.962, 2.153, 13.232], [2.025, 0.724, 11.66], [1.238, 4.073, 5.766], [2.177, 0.593, 8.378], [4.113, 4.438, 7.557], [0.408, 6.691, 11.6], [6.049, 7.687, 5.569], [1.724, 9.917, 9.452], [2.629, 0.649, 5.188], [8.278, 9.309, 9.714], [5.461, 1.586, 15.998], [6.734, 9.429, 7.57], [9.28, 9.691, 7.385], [1.032, 0.646, 7.256], [8.152, 3.807, 8.416], [1.211, 3.133, 11.408], [8.167, 8.285, 12.056], [10.432, 10.447, 5.087], [4.257, 4.004, 6.0], [1.953, 6.742, 13.759], [5.124, 4.741, 13.535], [9.28, 9.39, 12.648], [8.26, 0.067, 13.087], [0.467, 5.274, 8.398], [1.361, 9.887, 11.066], [8.728, 6.527, 10.289], [10.143, 8.833, 13.879], [6.55, 6.152, 5.883], [5.684, 9.779, 23.101], [8.15, 8.36, 21.758], [3.134, 9.902, 23.214], [1.5, 2.866, 19.536], [1.128, 4.121, 13.735], [1.796, 9.966, 19.537], [4.741, 4.616, 19.274], [0.157, 9.93, 23.257], [9.986, 1.356, 22.904], [5.656, 8.934, 14.759], [0.422, 8.259, 21.29], [4.236, 0.56, 16.171], [9.753, 4.693, 22.772], [0.875, 4.212, 16.87], [2.967, 4.621, 15.609], [0.732, 7.142, 16.596], [6.506, 1.248, 17.264], [0.478, 4.783, 21.152], [3.245, 6.56, 23.142], [8.174, 4.508, 21.588], [2.789, 3.131, 17.128], [0.749, 3.019, 23.051], [8.619, 6.385, 23.232], [6.905, 9.964, 21.531], [10.254, 9.774, 17.862], [6.675, 3.556, 19.104], [5.623, 4.618, 21.196], [4.037, 9.008, 16.221], [5.714, 1.304, 21.296], [5.372, 7.741, 19.036], [4.389, 8.242, 22.653], [2.079, 3.015, 21.525], [0.71, 1.018, 18.957], [2.902, 8.269, 21.238], [1.79, 9.966, 21.608], [4.32, 7.023, 15.704], [4.441, 1.056, 22.905], [7.78, 5.305, 18.258], [4.213, 2.49, 18.837], [9.811, 8.035, 22.809], [0.559, 6.445, 23.113], [5.506, 8.599, 20.862], [2.979, 4.807, 21.298], [9.302, 1.638, 18.593], [5.966, 1.746, 23.913], [7.098, 7.924, 15.863], [6.048, 8.725, 17.328], [8.836, 2.965, 23.613], [7.115, 6.334, 21.715], [6.002, 1.749, 19.19], [8.224, 0.875, 22.183], [2.971, 4.685, 18.32], [4.508, 4.943, 22.807], [4.933, 5.224, 15.573], [3.672, 8.422, 18.146], [1.331, 1.717, 17.199], [8.086, 4.138, 16.504], [3.665, 3.02, 22.976], [9.626, 5.533, 14.864], [4.31, 6.423, 19.927], [8.463, 9.335, 15.977], [5.737, 6.772, 23.089], [2.919, 1.151, 21.384], [1.872, 6.47, 21.544], [8.385, 0.086, 17.61], [9.502, 4.47, 18.684], [6.197, 4.298, 23.593], [1.439, 6.703, 19.462], [1.095, 5.643, 15.305], [7.096, 6.62, 19.723], [8.285, 1.684, 14.226], [7.026, 2.813, 22.674], [0.123, 8.902, 15.805], [0.354, 1.101, 21.158], [5.64, 5.573, 17.662], [3.396, 4.449, 9.83], [5.499, 0.885, 10.946], [7.2, 10.475, 19.456], [4.808, 3.084, 16.243], [6.278, 1.488, 14.624], [1.643, 8.316, 18.283], [6.342, 3.838, 12.094], [3.158, 4.195, 13.028], [5.647, 9.807, 12.914], [0.933, 4.861, 19.012], [2.071, 9.249, 16.227], [6.945, 5.984, 14.99], [8.996, 1.432, 16.045], [9.752, 3.037, 17.157], [8.17, 6.879, 17.204]]}, "structure_after_r2SCAN": {"cell_angstrom": [10.5, 10.5, 29.0], "elements": "Si Si O O Si O Si O Si Si O O O O O O Si O O Si O O Si O O O O O Si O O O O Si O O Si Si O O Si O Si Si O O Si Si O O O O O O Si O O O O O O O Si O O Si O Si Si O O Si O O O O O O Hf O Hf O O O Hf O O O O O O O Hf O O Hf O O O Hf O Hf Hf Hf Hf O Hf O Hf Hf O Hf O O O O O Hf O O Hf Hf O O Hf Hf O O O O O O O O O Hf Hf O O O Hf O Hf Hf Sc O O O Hg O O O Sc Hg Hg Hg Sc O O O Sc O", "tags": "010100001110000111011110010011111110011000011100010101100011100111101110222111122111211111221222111121221221211221212112212121111211122211211112111111111111111111", "positions_angstrom": [[4.026, 0.804, 6.056], [8.348, 4.97, 15.031], [7.85, 9.579, 5.21], [6.51, 7.539, 9.918], [6.425, 9.243, 5.968], [7.815, 1.216, 8.424], [9.622, 6.257, 5.885], [5.628, 2.714, 8.704], [1.948, 7.213, 12.176], [2.402, 2.179, 10.912], [9.663, 4.61, 12.13], [0.784, 2.546, 5.365], [5.471, 4.987, 5.416], [0.204, 5.222, 5.185], [9.85, 6.064, 7.504], [4.31, 6.821, 8.828], [7.304, 2.646, 9.034], [1.696, 6.291, 8.87], [6.724, 6.075, 7.477], [5.919, 6.452, 8.88], [10.391, 4.721, 9.758], [3.882, 2.542, 11.484], [9.96, 5.693, 10.974], [9.876, 7.841, 5.538], [8.093, 5.905, 5.376], [10.317, 9.777, 11.382], [2.8, 4.302, 5.304], [1.184, 4.244, 7.378], [0.29, 3.523, 12.628], [7.34, 2.564, 10.687], [3.069, 6.509, 11.217], [2.373, 1.931, 9.294], [8.016, 3.751, 14.027], [4.737, 4.032, 8.976], [5.891, 5.006, 9.636], [3.598, 0.368, 7.59], [8.024, 10.09, 8.334], [3.092, 6.074, 9.65], [2.176, 8.783, 11.887], [4.524, 2.376, 5.9], [1.084, 0.961, 5.668], [5.212, 10.276, 5.584], [9.383, 9.387, 5.78], [7.955, 7.958, 10.516], [10.124, 2.214, 13.21], [1.967, 0.803, 11.642], [1.238, 4.073, 5.766], [2.177, 0.593, 8.378], [4.113, 4.438, 7.557], [0.521, 6.754, 11.551], [6.049, 7.687, 5.569], [1.761, 9.921, 9.456], [2.629, 0.649, 5.188], [8.267, 9.34, 9.729], [5.639, 1.701, 15.956], [6.734, 9.429, 7.57], [9.28, 9.691, 7.385], [1.032, 0.646, 7.256], [8.137, 3.797, 8.348], [1.303, 3.264, 11.374], [8.174, 8.336, 12.081], [10.432, 10.447, 5.087], [4.257, 4.004, 6.0], [2.095, 6.808, 13.713], [5.289, 4.738, 13.507], [9.335, 9.409, 12.642], [8.379, 0.135, 13.078], [0.467, 5.274, 8.398], [1.394, 9.92, 11.061], [8.78, 6.584, 10.336], [10.198, 8.835, 13.867], [6.55, 6.152, 5.883], [5.968, 10.031, 23.07], [8.434, 8.612, 21.727], [3.419, 10.154, 23.183], [1.78, 3.082, 19.453], [1.296, 4.169, 13.744], [2.033, 10.212, 19.511], [4.974, 4.857, 19.239], [0.442, 10.182, 23.226], [10.27, 1.608, 22.873], [5.87, 9.006, 14.672], [0.704, 8.5, 21.258], [4.464, 0.616, 16.081], [10.037, 4.945, 22.74], [1.094, 4.383, 16.882], [3.157, 4.766, 15.573], [0.946, 7.317, 16.534], [6.692, 1.415, 17.228], [0.772, 5.009, 21.113], [3.53, 6.812, 23.111], [8.458, 4.76, 21.556], [2.98, 3.295, 17.182], [1.034, 3.271, 23.02], [8.903, 6.637, 23.201], [7.19, 10.216, 21.5], [10.474, 9.94, 17.827], [6.916, 3.746, 19.146], [5.896, 4.99, 21.156], [4.252, 9.101, 16.156], [5.998, 1.555, 21.264], [5.579, 8.068, 19.047], [4.673, 8.494, 22.621], [2.363, 3.267, 21.494], [0.917, 1.24, 18.949], [3.186, 8.521, 21.207], [2.075, 10.217, 21.577], [4.499, 7.113, 15.695], [4.725, 1.308, 22.874], [7.997, 5.493, 18.237], [4.456, 2.71, 18.811], [10.095, 8.287, 22.778], [0.843, 6.697, 23.082], [5.778, 8.841, 20.872], [3.264, 5.059, 21.266], [9.497, 1.817, 18.583], [6.251, 1.998, 23.882], [7.339, 8.057, 15.795], [6.27, 8.808, 17.248], [9.121, 3.217, 23.582], [7.399, 6.586, 21.684], [6.23, 1.959, 19.16], [8.509, 1.127, 22.152], [3.21, 4.916, 18.279], [4.793, 5.195, 22.775], [5.162, 5.325, 15.569], [3.889, 8.739, 18.115], [1.536, 1.876, 17.168], [8.25, 4.261, 16.514], [3.95, 3.272, 22.944], [9.827, 5.571, 14.865], [4.51, 6.688, 19.764], [8.641, 9.528, 15.958], [6.022, 7.024, 23.058], [3.203, 1.403, 21.352], [2.157, 6.721, 21.513], [8.598, 0.263, 17.596], [9.721, 4.66, 18.652], [6.482, 4.55, 23.562], [1.674, 6.938, 19.422], [1.291, 5.76, 15.281], [7.298, 6.859, 19.649], [8.47, 1.76, 14.231], [7.311, 3.065, 22.642], [0.252, 9.066, 15.783], [0.639, 1.368, 21.127], [5.9, 5.588, 17.548], [3.431, 4.465, 9.843], [5.418, 0.944, 10.838], [7.393, 10.627, 19.408], [4.939, 3.172, 16.185], [6.458, 1.599, 14.581], [1.854, 8.564, 18.3], [6.497, 3.85, 12.084], [3.319, 4.199, 13.124], [5.854, 9.945, 12.867], [1.159, 5.09, 18.985], [2.25, 9.33, 16.122], [7.135, 6.083, 14.934], [9.218, 1.588, 16.03], [9.954, 3.22, 17.141], [8.444, 7.003, 17.087]]}, "run_times": ["melt and quench of 2 cells with the learned potential PET-MAD, 64 runs (162 atoms): 2,800 to 8,957 s each on 4 vCPUs (AMD EPYC, Intel Xeon).", "r²SCAN relaxation, 122 runs (162 atoms): 133 to 1,452 s each on 16 vCPUs (AMD EPYC, Intel Xeon).", "HSE06 single point, 2 runs (162 atoms): 422 to 810 s each on 16 vCPUs (AMD EPYC, Intel Xeon)."]}